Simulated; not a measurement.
{"formula": "Ba8Sb4OF2", "space_group": "I4/mmm", "property": "electric field gradients and quadrupole couplings", "method": {"name": "r²SCAN+rVV10", "program": "dft", "known_error": "In our tests on 74 crystals, 83 quadrupole couplings of various elements lay typically 10% from the measured ones, and within 25% four times in five, though small ones can be far off."}, "notes": ["The gradients are for atoms at rest. Vzz is the tensor's principal value of largest size. A coupling is the size of eQVzz/h, for the isotope's tabulated quadrupole moment Q (Stone, IAEA, INDC(NDS)-0833, 2021). A site's number counts its element's sites in the structure's order.", "Spin–orbit coupling is left out, which can move the gradients at and beside Sb. In our tests it moved some heavy elements' by next to nothing, and Bi's in Bi₂Se₃ by over half.", "The remaining notes are on the crystal's structure and ground state.", "Without spin–orbit coupling, a narrow gap in r²SCAN+rVV10 of a compound of Sb, Te, Hg or Tl can be too wide as well as too narrow.", "With spin–orbit coupling a gap in r²SCAN+rVV10 is usually too narrow, so it needn't be nearer the real one than the gap without."], "values": {"sites": {"Ba1": {"Vzz_1e21_V_per_m2": -20.3, "asymmetry": 0.36, "isotope": "137Ba", "quadrupole_coupling_size_MHz": 116, "highest_NQR_line_MHz": 59.3}, "Ba2": {"Vzz_1e21_V_per_m2": -4.58, "asymmetry": 0.0, "isotope": "137Ba", "quadrupole_coupling_size_MHz": 26.2, "highest_NQR_line_MHz": 13.1}, "Ba3": {"Vzz_1e21_V_per_m2": 0.88, "asymmetry": 0.0, "isotope": "137Ba", "quadrupole_coupling_size_MHz": 5.03, "highest_NQR_line_MHz": 2.51}, "Ba4": {"Vzz_1e21_V_per_m2": -7.29, "asymmetry": 0.0, "isotope": "137Ba", "quadrupole_coupling_size_MHz": 41.6, "highest_NQR_line_MHz": 20.8}, "Sb1": {"Vzz_1e21_V_per_m2": -4.38, "asymmetry": 0.0, "Vzz_axis": "along c (along its bonds to Ba and F)", "isotope": "121Sb", "quadrupole_coupling_size_MHz": 57.5, "highest_NQR_line_MHz": 17.3}, "Sb2": {"Vzz_1e21_V_per_m2": -4.64, "asymmetry": 0.0, "Vzz_axis": "along c (towards a neighbouring Ba)", "isotope": "121Sb", "quadrupole_coupling_size_MHz": 61.0, "highest_NQR_line_MHz": 18.3}, "O": {"Vzz_1e21_V_per_m2": 5.84, "asymmetry": 0.0, "isotope": "17O", "quadrupole_coupling_size_MHz": 3.61, "highest_NQR_line_MHz": 1.08}, "F": {"Vzz_1e21_V_per_m2": -2.16, "asymmetry": 0.0}}}, "structure": {"cell": {"a": 5.191, "c": 37.855}, "sites": [["Ba", "4c", 0, 0.5, 0], ["Ba", "4d", 0, 0.5, 0.25], ["Ba", "4e", 0, 0, 0.0841], ["Ba", "4e", 0, 0, 0.3411], ["Sb", "4e", 0, 0, 0.179], ["Sb", "4e", 0, 0, 0.4333], ["O", "2a", 0, 0, 0], ["F", "4e", 0, 0, 0.2718]], "relaxed_in": "r²SCAN+rVV10", "starting_structure": "a calculated one, made by putting other elements into a structure from the Materials Project or the Crystallography Open Database and relaxing it with the learned potential PET-OMat"}, "ground_state": {"method": "r²SCAN+rVV10", "program": "dft", "energy_above_hull_meV_per_atom": 7, "magnetic_order": "none"}, "notes_on_the_results": {"notes": ["By Löwdin's projections, Sb1's p orbital along the axis of Vzz holds 1.36 electrons, and the two across it 1.34 each on average; Sb2's p orbital along the axis of Vzz holds 1.35 electrons, and the two across it 1.33 each on average. These counts move charge from anions to cations, so they compare only between sites with like neighbours, and to about 0.03 electron. In our tests an imbalance of under 0.2 electron followed the gradient poorly."]}, "run_times": {"this_property": ["r²SCAN+rVV10 single point with electric field gradients (15 atoms, 81 k-points): 84 s on 4 vCPUs (Intel Xeon).", "r²SCAN+rVV10 single point (15 atoms, 81 k-points): 1.7 min on 4 vCPUs (Intel Xeon).", "Together these used 12 vCPU-minutes."]}}